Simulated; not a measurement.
{"formula": "MgCd2ZnTe4", "space_group": "I-4", "property": "shifts of the vibrations at Γ with pressure", "method": {"name": "harmonic modes at Γ, from force constants by displacements in r²SCAN+rVV10, in cells with 2% less and more volume, with the shape and atoms relaxed", "program": "The DFT code, with our own scripts for the modes and their slopes", "known_error": "In our tests on 14 insulators without moments, half of 62 measured slopes, all under 10 cm⁻¹ per GPa, were met within 0.4, and nine in ten within 1.1."}, "notes": ["A Grüneisen parameter is −d ln ν/d ln V, and a slope is that times the frequency over the bulk modulus, both at zero pressure and 0 K.", "Under 50 cm⁻¹ neither a Grüneisen parameter nor a slope counts as a value, since a small error in the forces can change them much.", "In our tests, two codes' Grüneisen parameters differed by up to 0.15 for lines above 170 cm⁻¹, and mostly by up to 0.4 for those from 90 to 150, and none under 90 was compared. For a line near 90 cm⁻¹ that pressure softens fast, they were −5.9 and −4.4.", "Polar modes are taken at their transverse frequencies.", "The values leave out spin–orbit coupling.", "The remaining notes are on the crystal's structure and ground state.", "The gap in r²SCAN+rVV10 is typically 20 to 30% too narrow, by our tests.", "With spin–orbit coupling a gap in r²SCAN+rVV10 is usually too narrow, so it needn't be nearer the real one than the gap without."], "structure": {"cell": {"a": 6.387, "c": 12.766}, "sites": [["Mg", "2a", 0, 0, 0], ["Cd", "2b", 0, 0, 0.5], ["Cd", "2c", 0, 0.5, 0.25], ["Zn", "2d", 0, 0.5, 0.75], ["Te", "8g", 0.2345, 0.2593, 0.8711]], "relaxed_in": "r²SCAN+rVV10", "starting_structure": "a calculated one from the Open Quantum Materials Database"}, "values": {"highest_mode_slope_cm-1_per_GPa": 10.2, "highest_mode_gruneisen_parameter": 1.71, "least_gruneisen_parameter_of_modes_from_50_cm-1": -1.0, "modes": [{"frequency_cm-1": 40, "symmetry": "E", "allowed_in": "Raman and infrared", "gruneisen_parameter": null, "slope_cm-1_per_GPa": null, "kinetic_energy_and_motion": "Cd 48%, Te 46%"}, {"frequency_cm-1": 51, "symmetry": "B", "allowed_in": "Raman and infrared", "gruneisen_parameter": -0.9, "slope_cm-1_per_GPa": -1.1, "kinetic_energy_and_motion": "Cd 43%, Te 37%, Zn 20%"}, {"frequency_cm-1": 57, "symmetry": "B", "allowed_in": "Raman and infrared", "gruneisen_parameter": -0.8, "slope_cm-1_per_GPa": -1.1, "kinetic_energy_and_motion": "Te 52%, Cd 38%"}, {"frequency_cm-1": 64, "symmetry": "E", "allowed_in": "Raman and infrared", "gruneisen_parameter": -1.0, "slope_cm-1_per_GPa": -1.5, "kinetic_energy_and_motion": "Te 60%, Zn 17%, Cd 17%"}, {"frequency_cm-1": 121, "symmetry": "A", "allowed_in": "Raman", "gruneisen_parameter": 1.3, "slope_cm-1_per_GPa": 3.6, "kinetic_energy_and_motion": "Te 100%"}, {"frequency_cm-1": 124, "symmetry": "A", "allowed_in": "Raman", "gruneisen_parameter": 1.4, "slope_cm-1_per_GPa": 3.9, "kinetic_energy_and_motion": "Te 100%"}, {"frequency_cm-1": 134, "symmetry": "A", "allowed_in": "Raman", "gruneisen_parameter": 1.4, "slope_cm-1_per_GPa": 4.2, "kinetic_energy_and_motion": "Te 100%"}, {"frequency_cm-1": 135, "symmetry": "E", "allowed_in": "Raman and infrared", "gruneisen_parameter": 1.5, "slope_cm-1_per_GPa": 4.5, "kinetic_energy_and_motion": "Cd 65%, Te 28%"}, {"frequency_cm-1": 143, "symmetry": "B", "allowed_in": "Raman and infrared", "gruneisen_parameter": 1.5, "slope_cm-1_per_GPa": 4.8, "kinetic_energy_and_motion": "Te 49%, Cd 45%"}, {"frequency_cm-1": 147, "symmetry": "E", "allowed_in": "Raman and infrared", "gruneisen_parameter": 1.8, "slope_cm-1_per_GPa": 6.2, "kinetic_energy_and_motion": "Te 56%, Cd 43%"}, {"frequency_cm-1": 150, "symmetry": "B", "allowed_in": "Raman and infrared", "gruneisen_parameter": 1.6, "slope_cm-1_per_GPa": 5.3, "kinetic_energy_and_motion": "Te 52%, Cd 46%"}, {"frequency_cm-1": 167, "symmetry": "E", "allowed_in": "Raman and infrared", "gruneisen_parameter": 2.0, "slope_cm-1_per_GPa": 7.8, "kinetic_energy_and_motion": "Zn 62%, Te 37%; stretches Zn–Te"}, {"frequency_cm-1": 175, "symmetry": "B", "allowed_in": "Raman and infrared", "gruneisen_parameter": 1.94, "slope_cm-1_per_GPa": 7.8, "kinetic_energy_and_motion": "Zn 63%, Te 37%; stretches Zn–Te"}, {"frequency_cm-1": 250, "symmetry": "E", "allowed_in": "Raman and infrared", "gruneisen_parameter": 1.68, "slope_cm-1_per_GPa": 9.6, "kinetic_energy_and_motion": "Mg 88%; stretches Mg–Te"}, {"frequency_cm-1": 262, "symmetry": "B", "allowed_in": "Raman and infrared", "gruneisen_parameter": 1.71, "slope_cm-1_per_GPa": 10.2, "kinetic_energy_and_motion": "Mg 88%; stretches Mg–Te"}], "bulk_modulus_GPa": 44, "percent_change_of_axes_for_1_percent_of_volume": {"a": 0.34, "c": 0.32}}, "ground_state": {"method": "r²SCAN+rVV10", "program": "dft", "energy_above_hull_meV_per_atom": 8, "magnetic_order": "none"}, "notes_on_the_results": {"notes": ["A separate calculation of its harmonic spectrum, by frozen waves, found no imaginary mode at its own wavevectors."]}, "run_times": {"this_property": ["r²SCAN+rVV10 relaxation in a fixed cell, 5 runs (8 atoms, 128 k-points): from 8 s (1 step) to 12 s (3 steps) on 16 vCPUs (AMD EPYC), summing to 50 s.", "r²SCAN+rVV10 finite-difference Γ-point phonons with their ground state, 3 runs (8 atoms, 75 k-points): 60 to 67 s each on 16 vCPUs (AMD EPYC), summing to 3.2 min.", "Together these used 65 vCPU-minutes."]}}